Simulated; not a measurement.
{"formula": "Ba3Hf2MoO9", "space_group": "C2/m", "property": "magnetic ground state among collinear orders", "method": {"name": "r²SCAN+U (U = 2.7 eV on Mo)", "program": "dft", "known_error": "On oxides and halides with a U in our tests, it told rightly whether a magnet has a net moment or is an antiferromagnet in 158 of 184, missed measured ordered moments by 0.3 μB on average, and gave an order to 10 of 11 that really have none. Its competing phases and elements may have used one too. Put on one zero, their energies agreed within 0.13 meV per atom in nine of ten, but about one magnetic run in fifty ended in another state."}, "notes": ["The moments are spins alone, and a site's is that within a sphere whose radius is about 0.4 of its atom's shortest bond. That holds only a third to three quarters of a 4d or 5d ion's spin.", "The values with spin–orbit coupling rest on a further run, with no atom moved and the spins started along c. All the others leave it out.", "The gap in r²SCAN+U may be too narrow, but a U on Mo or W can also open a gap in a crystal that is really a metal.", "With a U, an order of the d orbitals can distort a crystal far more than it really does."], "caution": "Some of these results are doubtful; see the notes after them.", "values": {"magnetic_order": "antiferromagnetic", "kind_of_order_is_decided_in_this_method": true, "net_moment_μB_per_formula_unit": 0.0, "site_moments_μB": {"Mo": [1.09, -1.09]}, "with_spin_orbit": {"sizes_of_spin_moments_μB": {"Mo": 1.09}}, "without_it_on_the_same_k_points": {"sizes_of_spin_moments_μB": {"Mo": 1.09}}, "list_of_orders": [{"order": "the ground state's order (spins opposed in none of the Mo–Mo pairs at 5.84 Å, all at 5.88 Å and all at 7.19 Å)", "energy_meV_per_magnetic_atom": -25}, {"order": "spins opposed in none of the Mo–Mo pairs at 5.84 Å, all at 5.88 Å and none at 7.19 Å", "energy_meV_per_magnetic_atom": -24}, {"order": "spins opposed in all of the Mo–Mo pairs at 5.84 Å, half at 5.88 Å and none at 7.19 Å", "energy_meV_per_magnetic_atom": -13.2}, {"order": "spins opposed in all of the Mo–Mo pairs at 5.84 Å, half at 5.88 Å and all at 7.19 Å", "energy_meV_per_magnetic_atom": -12.3}, {"order": "parallel spins", "energy_meV_per_magnetic_atom": 0}]}, "structure": {"cell": {"a": 10.204, "b": 5.84, "c": 7.188, "beta": 90.74}, "sites": [["Ba", "2a", 0, 0, 0], ["Ba", "4i", 0.3327, 0, 0.664], ["Hf", "4i", 0.333, 0, 0.1683], ["Mo", "2c", 0, 0, 0.5], ["O", "2b", 0, 0.5, 0], ["O", "4e", 0.25, 0.25, 0], ["O", "4i", 0.1698, 0, 0.3343], ["O", "8j", 0.0798, 0.2457, 0.6643]], "relaxed_in": "r²SCAN+U (U = 2.7 eV on Mo)", "starting_structure": "a calculated one from the Alexandria database"}, "ground_state": {"method": "r²SCAN+U", "program": "dft", "energy_above_hull_meV_per_atom": 5}, "notes_on_the_results": {"notes": ["By their coarse meshes of k-points, the list's energies can be several meV off.", "The crystal's relaxation began in space group P-3m1 with 15 atoms in the primitive cell, and didn't keep that symmetry.", "Spins are parallel out to 5.84 Å, and opposed in all of the Mo–Mo pairs at 5.88 Å and in all at 7.19 Å.", "This is the lowest state found from seven collinear starts. The list's distances and energies, per Mo, are from rougher runs with fewer k-points, on the structure relaxed from parallel spins. With the full k-points, and relaxed only where that promised a gain, this state lies 25 meV per Mo below parallel spins. Relaxing this order promised next to no gain, so its structure is the one to which the parallel start relaxed. The list leaves out further states, from −2.0 up.", "The electrons with a U may settle in several states, and this is the lowest that a search found in this cell. The orbitals with a U have less symmetry than the starting structure, and the atoms were free to follow. A run that starts from free atoms' orbitals, with high parallel spins, ends instead in a metal. That lies 14 meV per atom above the lowest state that a search of the orbitals finds, with both on a starting guess that a learned potential had relaxed and DFT hadn't."]}}